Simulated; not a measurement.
{"formula": "BaAg2GeTe4", "space_group": "I222", "property": "orbital make-up of the electronic states", "method": {"name": "r²SCAN+rVV10, with Löwdin's projections of the states", "program": "our DFT code", "known_error": "In our tests on 61 crystals, our DFT code and VASP agreed within 0.05 eV on a centre and 1 point on a share nine times in ten, but another choice of orbitals often changes a share by 10 to 60% of itself, and typically moves a centre by 0.1 eV, or by 0.3 for an early metal's d and 0.7 for a metal's p."}, "notes": ["Our DFT code projects the states on free atoms' orbitals, made orthogonal by Löwdin's method, and our own script averages over energy, so counts and shares are approximate.", "A shell's centre is the mean energy of the middle 80% of its filled states, over all its element's atoms, and its marks are the means around their 10% and 90% points. Its count includes its share of the bonds, so a formally empty shell has one too.", "Energies are from the Fermi level, and states are counted down to −12 eV, or −17 for Ba 5p, Ge 4s, Ge 4p, Te 5s and Te 5p. A shell may have gaps between its marks, so its centre is a mean and needn't be a level. Weight in a distant band can pull a mark far out, and the centre too.", "Densities of states are of both spins, and are converged to about 5%, except beside narrow peaks and in dips. Those at the Fermi level are averaged over about 0.1 eV, so beside a steep edge they take in its tail.", "The rest of the states lies in shells that aren't named, such as most elements' outer s, or in no orbital, as between the atoms. Most metals' empty p shells aren't projected on, so their neighbours' counts and shares take in part of that weight.", "The empty d shell of Ba is projected on for the shares, and not for the counts.", "The d shell of Ba is wide enough to take in part of the neighbours' states, so its weight at the Fermi level can be too high.", "These states are calculated without spin–orbit coupling, which would split Ba 5p and Te 5p.", "The remaining notes are on the crystal's structure and ground state.", "r²SCAN+rVV10 puts Cu's and Ag's filled d levels too high, so such a compound's gap is typically 0.6 to 1.1 eV too narrow, and can close."], "structure": {"cell": {"a": 7.521, "b": 7.813, "c": 8.703}, "sites": [["Ag", "4i", 0, 0, 0.3278], ["Ba", "2b", 0.5, 0, 0], ["Ge", "2d", 0, 0.5, 0], ["Te", "8k", 0.1993, 0.3043, 0.1678]], "relaxed_in": "r²SCAN+rVV10", "starting_structure": "a calculated one, made by putting other elements into a structure from the Materials Project or the Crystallography Open Database and relaxing it with the learned potential PET-OMat"}, "values": {"filled_shells": {"Ag 4d": {"electrons_per_atom": 9.9, "centre_eV": -4.51, "lower_mark_eV": -5.3, "upper_mark_eV": -3.3}, "Ba 5p": {"electrons_per_atom": 6.0, "centre_eV": -14.05, "lower_mark_eV": -14.2, "upper_mark_eV": -13.5}, "Ge 4s": {"electrons_per_atom": 1.4, "centre_eV": -10.08, "lower_mark_eV": -13.1, "upper_mark_eV": -7.0}, "Ge 4p": {"electrons_per_atom": 2.5, "centre_eV": null, "lower_mark_eV": null, "upper_mark_eV": -2.8}, "Te 5s": {"electrons_per_atom": 1.8, "centre_eV": -11.53, "lower_mark_eV": -13.0, "upper_mark_eV": -7.4}, "Te 5p": {"electrons_per_atom": 4.7, "centre_eV": -2.99, "lower_mark_eV": -5.6, "upper_mark_eV": -1.4}}, "states_at_the_fermi_level_per_eV_per_atom": 0.046, "mean_states_per_eV_per_atom_in_ranges_from_the_fermi_level": {"−1.5 to 0 eV": 0.27, "−0.3 to 0 eV": 0.054, "0 to 0.3 eV": 0.062, "0 to 1.5 eV": 0.21}, "shares_at_the_fermi_level_percent": {"Te 5p": 60, "Ge 4s": 12, "Ag 4d": 10, "Ba 5d": 7, "Ge 4p": 2, "Te 5s": 1, "the rest": 8}, "states_at_the_fermi_level_per_eV_per_atom_of_its_element": {"Ag 4d": 0.019, "Ba 5d": 0.027, "Ge 4s": 0.045, "Ge 4p": 0.006, "Te 5s": 0.001, "Te 5p": 0.055}}, "ground_state": {"method": "r²SCAN+rVV10", "program": "our DFT code", "energy_above_hull_meV_per_atom": 16, "magnetic_order": "none"}, "notes_on_the_results": {"notes": ["Part of Ge 4p lies far down, among the s bands, which pull its lower mark down to −11.7 eV, and can pull its centre too, which comes out at −5.53 eV, so neither is given as a value.", "Within 1.5 eV of the Fermi level the density of states, per eV and atom and averaged over about 0.1 eV, is highest (0.89) at the lower end of that range. Within 1.5 eV of the Fermi level it is lowest (0.038) at −0.05 eV."]}, "run_times": {"this_property": ["Our DFT code, r²SCAN+rVV10 single point with density of states, 2 runs (8 atoms, 6×6×6 k-mesh, 12×12×12 k-mesh for the density of states): 57 to 67 s each on 16 vCPUs (AMD EPYC).", "Of these, the runs added for the analysis of the shells (methods run: r²SCAN+rVV10) used 15 vCPU-minutes.", "Of these, the runs added for the analysis of the Fermi level (methods run: r²SCAN+rVV10) used 18 vCPU-minutes.", "A calculation may also rest on runs that weren't added for it."]}}